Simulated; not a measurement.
{"formula": "BeIBr", "space_group": "Ima2", "property": "spin–orbit splittings at the band edges", "method": {"name": "r²SCAN with spin–orbit coupling", "program": "dft", "known_error": "In our tests on 11 semiconductors with no atom heavier than tellurium, r²SCAN's split-off energies were typically 5% under the measured ones (in Carrier and Wei, arXiv:cond-mat/0403409), while its gaps are usually too narrow, and its spin splittings have had only one test against measurement (Sakano et al., arXiv:1205.3005)."}, "notes": ["The bands, and so the gap, were made self-consistent with spin–orbit coupling, with no atom moved.", "Coordinates of k are in the reciprocal axes of the conventional cell.", "The remaining notes are on the crystal's structure and ground state.", "The gap of a halide in r²SCAN+rVV10 is typically 25 to 35% too narrow, by our tests.", "With spin–orbit coupling a gap in r²SCAN+rVV10 is usually too narrow, so it needn't be nearer the real one than the gap without."], "structure": {"cell": {"a": 5.757, "b": 5.914, "c": 10.799}, "sites": [["Be", "4a", 0, 0, 0], ["I", "4b", 0.25, 0.2379, 0.1239], ["Br", "4b", 0.25, 0.6942, 0.3896]], "relaxed_in": "r²SCAN+rVV10", "starting_structure": "a calculated one from the Open Quantum Materials Database"}, "values": {"r²SCAN_gap_without_the_coupling_eV": 4.95, "r²SCAN_gap_with_the_coupling_eV": 4.79, "valence_top_at": "near k = (0, 0.01, 0)", "conduction_bottom_at": "near k = (0.14, 0, 1)", "valence_spin_splitting_meV": 6, "valence_spin_splitting_coefficient_α_eV_Å": 0.21, "conduction_spin_splitting_meV": 1}, "ground_state": {"method": "r²SCAN+rVV10", "program": "dft", "energy_above_hull_meV_per_atom": 13, "magnetic_order": "none"}, "notes_on_the_results": {"notes": ["Without the coupling, neither edge is a threefold level that lies clear of the other bands, so no split-off energy is given.", "Spins at the valence edge: the band's two branches lie 6.3 meV apart. The edge lies 0.015 Å⁻¹ from Γ, where time reversal makes them meet, and 1.7 meV higher than the band there. Near Γ they part by 2αk, with a linear coefficient α of 0.21 eV Å along [0 1 0] and next to nothing across it. The spins keep mostly to one axis, along [1 0 0]. Their component along it makes up 100% of their squared length, with each direction of k weighted by its splitting squared. Rashba's pattern makes up 54% of the spins' squared length, with the same weights.", "Spins at the conduction edge: the band's two branches lie within 1 meV of each other. The edge lies 0.152 Å⁻¹ from the zone-boundary point k = (0, 0, 1), where time reversal makes them meet, and 79 meV lower than the band there. That is more than the splitting, so the edge has been moved by something else, and no linear coefficient describes it. Close to that point the band's branches part by 2αk, with α of 0.18 eV Å along [1 0 0] and next to nothing across it, which doesn't count as the edge's."]}, "run_times": {"this_property": ["r²SCAN single point, 2 runs (6 atoms): 9 s (72 k-points) and 15 s (240 k-points) on 4 vCPUs (Intel Xeon).", "r²SCAN single point with band energies, 3 runs (6 atoms, 72 k-points): from 7 s (bands at 10 k-points) to 14 s (bands at 77 k-points) on 4 vCPUs (Intel Xeon), summing to 34 s.", "r²SCAN+SOC single point with band energies (6 atoms, 72 k-points, with a search for the band edges over many further k-points): 18 s on 16 vCPUs (Intel Xeon).", "Together these used 8.7 vCPU-minutes."]}}